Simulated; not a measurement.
{"formula": "CaGa", "space_group": "Cmcm", "property": "surface energy and work function", "of": {"face": "(0 0 1)", "termination": "CaGa, with CaGa at 2.18 Å beneath it as cut"}, "method": {"name": "r²SCAN on a slab", "program": "dft", "known_error": "In our r²SCAN tests, work functions were 0.2 eV too low on average and up to 0.7 (37 faces of 16 crystals), and five elements' mean surface energies within 21% of measurement; compounds' are untested."}, "notes": ["The surface stress is rough: in our test on one face of a metal, it went from 0.8 to 1.9 N/m with the mesh and the thickness.", "The cut breaks 17.0 Ca–Ga (3.13 Å), 8.5 Ca–Ca (3.84 Å) and 4.2 Ga–Ga (2.66 Å) bonds per nm², for the two new faces together.", "The slab is bare and stoichiometric. A learned potential (PET-OMat) chose its cut and starting positions, from which r²SCAN relaxed it. A reconstruction may have been missed, and no other thickness was tried."], "caution": "The crystal's structure or ground state is in some doubt; see the notes after the results.", "structure": {"cell": {"a": 4.11, "b": 11.474, "c": 4.366}, "sites": [["Ca", "4c", 0, 0.1455, 0.25], ["Ga", "4c", 0, 0.4335, 0.25]], "relaxed_in": "r²SCAN", "starting_structure": "a calculated one from the Materials Project", "slab": {"atoms": 16, "thickness_A": 17.5, "surface_cell": {"a": 4.11, "b": 6.09, "gamma": 109.7}}}, "values": {"surface_energy_J_per_m2": 1.05, "work_function_eV": 3.39, "tensile_surface_stress_averaged_over_directions_N_per_m": 0.8, "outer_atoms_move_out_from_slab_middle_A": {"Ca": 0.08, "Ga": -0.07}}, "ground_state": {"method": "r²SCAN", "program": "dft", "energy_above_hull_meV_per_atom": 0, "magnetic_order": "none"}, "notes_on_the_results": {"notes": ["The remaining notes are on the crystal's structure and ground state.", "Learned potentials relaxed some other structures of this formula and put them higher, and DFT didn't calculate them, so one may still be lower."]}, "run_times": {"this_property": ["The learned potential PET-OMat, first guess at the structure, which DFT may not use (4 atoms): 14 s on 4 vCPUs (AMD EPYC).", "The learned potential PET-OMat, screening and relaxations of candidate slabs, 3 runs (at most 112 atoms): from 33 s (1 face) to 2.3 min (12 faces) on 16 vCPUs (AMD EPYC), summing to 3.5 min.", "r²SCAN relaxation in a fixed cell, 3 runs (cell with vacuum): from 11 s (12 atoms, 81 k-points, 3 steps) to 24 s (16 atoms, 81 k-points, 5 steps) on 16 vCPUs (AMD EPYC), summing to 56 s.", "r²SCAN single point, 4 runs: from 10 s (4 atoms, 2,940 k-points) to 22 s (16 atoms, 196 k-points, cell with vacuum) on 16 vCPUs (AMD EPYC), summing to 69 s.", "r²SCAN single point, 2 runs (4 atoms): 26 s (2,184 k-points) and 27 s (1,989 k-points) on 4 vCPUs (AMD EPYC).", "Together these used 94 vCPU-minutes.", "These runs were for 3 cuts of its faces together."]}}